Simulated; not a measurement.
{"formula": "BaLa(BO3)2", "space_group": "R-3", "property": "a calculation that gave no result", "of": {"calculation": "magnetocrystalline anisotropy", "settings": {"functional": "r2SCAN", "self-consistent": false}}, "method": {"name": "magnetocrystalline anisotropy, for the crystal as relaxed in r²SCAN", "program": "dft"}, "notes": ["The remaining notes are on the crystal's structure and ground state.", "r²SCAN can give a metal moments that are too large, or that the real one lacks, and can choose the wrong order."], "caution": "The crystal's structure or ground state is in some doubt; see the notes after the results.", "structure": {"cell": {"a": 5.339, "c": 19.024}, "sites": [["Ba", "3a", 0, 0, 0], ["La", "3b", 0, 0, 0.5], ["B", "6c", 0, 0, 0.2446], ["O", "18f", 0.0327, 0.2712, 0.2449]], "relaxed_in": "r²SCAN", "starting_structure": "a calculated one from the Alexandria database"}, "ground_state": {"method": "r²SCAN", "program": "dft", "energy_above_hull_meV_per_atom": 126, "magnetic_order": "ferromagnetic", "kind_of_order_is_decided_in_this_method": false}, "notes_on_the_results": {"notes": ["The anisotropy is not settled, since the spins' response to spin–orbit coupling could not be solved.", "The remaining notes are on the crystal's structure and ground state.", "The magnetic order is undecided, since a rougher run with opposed spins, which are slight within the atomic spheres, ended near or below parallel spins and wasn't followed up.", "The crystal's carriers and moments are those of holes in its anions' p bands. A functional without exact exchange spreads such holes too far, and so can a hybrid on the same symmetric structure. A real crystal would probably trap them, on single anions or in bonds between two, and not be a magnetic metal."]}, "run_times": {"this_calculation": ["r²SCAN single point with force-theorem magnetic anisotropy, stopped by an error (10 atoms, 245 k-points, spin-polarised): 20 s on 16 vCPUs (AMD EPYC)."]}}